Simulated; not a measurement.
{"formula": "Sc11Rh4Ga9", "space_group": "Cmmm", "property": "Bader charges", "method": {"name": "r²SCAN, with Bader's analysis of the density", "program": "our DFT code", "known_error": "In our tests on over 100 crystals, our DFT code's and VASP's mean charges of an element differed by 0.01 e in the median, and by about 0.3 e at most, in perchlorates, where our DFT code's match a calculation with all the electrons."}, "notes": ["Sites are numbered by element in the order of the structure's list, and are given only where an element's atoms differ by 0.05 e or more.", "A Bader charge is not an oxidation state: in a salt it's usually smaller, and in an alloy it also counts how the atoms share the space.", "Our own script averages the atoms' charges, and gives any maximum of the density on a bond between two like atoms of a non-metal or metalloid to those atoms.", "Electrons between the atoms, as in an electride, count as an atom's unless the density has a maximum there."], "values": {"mean_charges_e": {"Sc": 1.47, "Rh": -1.64, "Ga": -1.06}, "charges_of_unlike_sites_e": {"Sc1": 1.41, "Sc2": 1.55, "Sc3": 1.38, "Sc4": 1.56, "Sc5": 1.44, "Ga1": -0.67, "Ga2": -1.13, "Ga3": -1.1}, "mean_basin_volumes_Å3": {"Sc": 11.7, "Rh": 22.7, "Ga": 24.2}}, "structure": {"cell": {"a": 13.271, "b": 19.906, "c": 3.308}, "sites": [["Sc", "2a", 0, 0, 0], ["Sc", "4g", 0.3049, 0, 0], ["Sc", "4i", 0, 0.1629, 0], ["Sc", "4i", 0, 0.3718, 0], ["Sc", "8p", 0.2382, 0.1723, 0], ["Rh", "8q", 0.1564, 0.3976, 0.5], ["Ga", "2c", 0.5, 0, 0.5], ["Ga", "8q", 0.1033, 0.2648, 0.5], ["Ga", "8q", 0.144, 0.0706, 0.5]], "relaxed_in": "r²SCAN", "starting_structure": "a calculated one from the Alexandria database"}, "ground_state": {"method": "r²SCAN", "program": "our DFT code", "energy_above_hull_meV_per_atom": 23, "magnetic_order": "none"}, "run_times": {"this_property": ["Our DFT code, r²SCAN single point with Bader charges (24 atoms, 216 k-points): 58 s on 16 vCPUs (Intel Xeon)."]}}